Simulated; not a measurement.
{"formula": "Mg2ZnSeS2", "space_group": "Cmc2_1", "property": "point defect", "of": {"defect": "Zn vacancy"}, "method": {"name": "r²SCAN supercell at one k-point, searched from several starting structures in PBEsol, corrected for its size, and set against HSE06's band edges", "program": "VASP 6.6.1, with our DFT code for the band edges and the permittivity, and pydefect 0.10.1 for the correction", "known_error": "This sort of defect wasn't checked systematically, but donors' levels deeper than 0.1 eV were 0.4 eV from measured ones on average, and anion vacancies' 0.6 eV; formation energies were 0.5 eV off for Schottky and Frenkel pairs, nearly all in halides, and a like calculation of neutral oxygen vacancies was 0.8 eV off."}, "notes": ["Charges from +4 to −2 were calculated, in a supercell of 48 atoms whose images lie 9.6 Å apart. There, at one mean-value k-point, away from Γ, VASP relaxed 50 defect structures with PBEsol, and then, with r²SCAN, the best at each charge that the defect held. A relaxation stops, often at its first step in the second functional, once it is predicted to gain under 4 meV more in the first or 8 meV in the second, and that gain is counted. One that runs out of steps may have up to 50 meV left. The size correction (after Kumagai and Oba) uses a static permittivity of 7.0 to 7.6 by axis.", "At a charge of 0 or above, the vacancy's holes can bond the anions around it in many ways. So further starting structures brought those anions together, or moved one towards the empty site. The most promising new structures, if any, were also relaxed in r²SCAN, and count where it finds them clearly lower. A still lower one isn't ruled out.", "The remaining notes are on the crystal's structure and ground state.", "The gap in r²SCAN is typically 20 to 30% too narrow, by our tests."], "caution": "Some of these results are doubtful; see the notes after them.", "values": {"host_band_gap_eV": 3.81, "stable_charges": [2, 0, -1, -2], "transition_levels": [{"charges": "+2/0", "above_valence_band_eV": 0.91, "below_conduction_band_eV": 2.9}, {"charges": "0/-1", "above_valence_band_eV": 1.34, "below_conduction_band_eV": 2.47}, {"charges": "-1/-2", "above_valence_band_eV": 1.72, "below_conduction_band_eV": 2.09}], "formation_energy_with_fermi_level_at_valence_band_top_eV": {"+4": 1.52, "+3": 1.06, "+2": 0.83, "+1": 2.04, "0": 2.65, "-1": 3.98, "-2": 5.71}, "formation_energy_with_fermi_level_in_mid_gap_eV": 1.9, "growth_for_these_energies": {"favours_the_defect": "most", "chemical_potentials_from_elements_at_0_K_eV": {"Zn": -1.7}, "in_equilibrium_with": ["the phases into which the crystal would decompose, in its place", "elemental Se", "solid ZnSe from the Materials Project"]}, "opposite_growth": {"chemical_potentials_from_elements_at_0_K_eV": {"Zn": 0.0}, "in_equilibrium_with": ["the phases into which the crystal would decompose, in its place", "elemental Zn"], "adds_to_formation_energy_eV": 1.7}, "unpaired_electrons": {"+2": 0, "0": 0, "-1": 1, "-2": 0}, "capture_of_a_carrier": {"charge_before": -1, "captures": "electron", "zero_phonon_line_eV": 2.09, "relaxation_energy_eV": 0.41, "mean_phonon_energy_meV": 34, "huang_rhys_factor": 12.1, "classical_barrier_to_nonradiative_capture_eV": 1.73, "emission_peak_if_radiative_eV": 1.68, "emission_width_at_300_K_eV": 0.37}}, "structure": {"cell": {"a": 11.991, "b": 6.971, "c": 6.532}, "sites": [["Mg", "8b", 0.1706, 0.1625, 0], ["Zn", "4a", 0, 0.3251, 0.4845], ["Se", "4a", 0, 0.3421, 0.8607], ["S", "8b", 0.163, 0.1692, 0.3759]], "relaxed_in": "r²SCAN", "starting_structure": "a calculated one from the Alexandria database"}, "ground_state": {"method": "r²SCAN", "program": "our DFT code", "energy_above_hull_meV_per_atom": 36, "magnetic_order": "none"}, "notes_on_the_results": {"notes": ["Aligned by the mean electrostatic potential, HSE06's valence-band top lies 0.40 eV below r²SCAN's, and its conduction-band bottom 0.04 eV above r²SCAN's, whose gap is 3.37 eV with the supercell's settings. Unless it is said below, a deep level stays put while those edges move, so its depth changes by that edge's shift.", "The level (+2/0) takes more than one electron at once (negative U), and there the charge +1 lies 0.30 eV higher.", "At a charge of −2, its 2 nearest S (at first 2.35 Å away) move about 0.1 Å outwards, and its 2 nearest Se (at first 2.46 Å away) move about 0.05 Å inwards. At a charge of −1, with one unpaired electron and 78% of the atoms' spin on two Se, its 2 nearest S (at first 2.35 Å away) move by under 0.05 Å on average, and its 2 nearest Se (at first 2.46 Å away) move about 0.05 Å inwards. At a charge of 0, one Se atom nearby moves 1.1 Å towards the site, and then has 1 Se at 2.43 Å and 2 Mg at 2.68 Å. At a charge of +2, one Se atom nearby moves 3.1 Å, into the empty site, and then has 2 S at 2.47 Å and 1 Se at 2.51 Å.", "At a charge of +4 it or the atoms near it can rearrange, but the best such structure that was found misses being stable by 0.70 eV where it comes nearest: one Se atom nearby moves 2.5 Å, into the empty site, and then has 1 S at 2.24 Å and 1 Se at 2.38 Å, and 5 atoms have between them formed 2 S–Se bonds of 2.24 to 2.30 Å and 1 Se–Se bond of 2.38 Å.", "These energies put the crystal 36 meV per atom above its competing phases of other formulas, so it is taken as level with them, which narrows the chemical potentials' range or fixes them.", "At a charge of −1 the defect can capture an electron from the conduction-band bottom, which frees 2.09 eV. The atoms then move, by 2.5 amu^½ Å in mass-weighted distance, and give 0.41 eV to phonons, so the emission peaks at 1.68 eV. Of that relaxation, 0.16 eV is the correction for the cell's size, mostly for the ions' polarisation beyond it. The motion and its forces are only those within the cell. By the forces that set off that motion, the phonons' mean energy is 34 meV, and so the Huang–Rhys factor is 12. That makes the band 0.28 eV wide at half its height in the cold, and 0.37 eV at 300 K. The two states' parabolas cross 1.7 eV up, which is the classical barrier to capture without light. Any error in HSE06's gap passes into these energies. Stiff modes rule the phonons' mean energy, so the Huang–Rhys factor is a lower bound. In our tests in GaN, this method's emission peaks were 0.15 to 0.9 eV too low.", "With the Fermi level less than 0.96 eV below the conduction-band bottom its energy is below zero, so it would form until it had pushed the Fermi level back.", "The size correction reaches 2.9 eV, so the energy at a charge of +4 and +3 is less sure. At a charge of +2 it has in effect become Se on Zn's site beside a vacancy of Se. No barrier to that change was calculated, so a plain vacancy may persist, with other levels. Only the nearest neighbours are listed, so longer bonds may be left out. HSE06 often makes so wide a gap too narrow, by a few tenths of an eV or, in the widest, by over 2 eV, so levels may lie further from one edge or both than is given, and one just inside the true gap may be missed. The edges' error also passes into the formation energies of charged states, and of those with a shallow or localised carrier."]}, "run_times": {"this_property": ["Our DFT code, r²SCAN single point (12 atoms, 36 k-points): 14 s on 4 vCPUs (Intel Xeon Platinum 8259CL).", "Our DFT code, HSE06 single point (12 atoms, 3×3×3 k-mesh): 29 s on 16 vCPUs (AMD EPYC).", "Our DFT code, r²SCAN single point with band energies (12 atoms, 105 k-points, bands at 4 k-points): 11 s on 4 vCPUs (Intel Xeon 6975P-C).", "Our DFT code, r²SCAN DFPT Γ-point phonons, permittivity and Born charges with their ground state (12 atoms, 36 k-points, further k-points of its own for the field's response): 39 s on 16 vCPUs (AMD EPYC).", "pydefect, finite-size charge corrections, 47 runs: 2 s each on 4 vCPUs, summing to 94 s.", "Its runs, timed or not, include those on the perfect crystal, and any on an element, but not those behind its hull of competing phases."]}}